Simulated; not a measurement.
{"formula": "In7Sn2Bi3", "space_group": "P2/m", "property": "electric field gradients and quadrupole couplings", "method": {"name": "r²SCAN+rVV10", "program": "dft", "known_error": "In our tests on 74 crystals, 83 quadrupole couplings of various elements lay typically 10% from the measured ones, and within 25% four times in five, though small ones can be far off."}, "notes": ["Spin–orbit coupling is left out, which can move the gradients at and beside In, Sn and Bi. In our tests it moved some heavy elements' by next to nothing, and Bi's in Bi₂Se₃ by over half."], "caution": "Some of these results are doubtful; see the notes after them.", "structure": {"cell": {"a": 6.405, "b": 3.225, "c": 16.255, "beta": 93.05}, "sites": [["In", "1a", 0, 0, 0], ["In", "2m", 0.2331, 0, 0.8333], ["In", "2n", 0.2311, 0.5, 0.1626], ["In", "2n", 0.2589, 0.5, 0.5103], ["Sn", "2n", -0.011, 0.5, 0.6658], ["Bi", "1e", 0.5, 0.5, 0], ["Bi", "2m", 0.4834, 0, 0.322]], "relaxed_in": "r²SCAN+rVV10", "starting_structure": "a calculated one from the Alexandria database"}, "values": {"sites": null}, "ground_state": {"method": "r²SCAN+rVV10", "program": "dft", "energy_above_hull_meV_per_atom": 101, "magnetic_order": "none"}, "notes_on_the_results": {"notes": ["The gradients are for atoms at rest. Vzz is the tensor's principal value of largest size, in 10²¹ V/m², and η its asymmetry. C_Q is the size of eQVzz/h, for ²⁰⁹Bi, which has spin 9/2 and Q = −422 mb (arXiv:2503.19488). A site's number counts its element's sites in the structure's order. None is given as a value, since a gradient at Bi didn't settle.", "The gradient at Bi1 didn't settle, since its Vzz of about −11.88 changes by 6.51 on a coarser mesh of k-points.", "At Bi2, Vzz = −14.1 at 27° to its shortest bond (to In) and η = 0.06, so ²⁰⁹Bi has C_Q = 144 MHz and its highest NQR line at 24.0 MHz. A coarser mesh of k-points changes it by 20%.", "By Löwdin's projections, Bi2's p orbital along the axis of Vzz holds 1.03 electrons, and the two across it 0.97 each on average. These counts move charge from anions to cations, so they compare only between sites with like neighbours, and to about 0.03 electron. In our tests an imbalance of under 0.2 electron followed the gradient poorly.", "Vzz at other sites: In1 +7.42, In2 +5.59, In3 +4.87, In4 +1.48, Sn +9.09 (with η = 0.97, so of unsure sign). Vzz at In4 is unsure, since it changes much with the k-points.", "At another element's site that isn't called unsure, a coarser mesh of k-points may change the gradient by up to a quarter, or by 0.04 × 10²¹ V/m² where it is small.", "The remaining notes are on the crystal's structure and ground state.", "The crystal's relaxation moved far from the starting structure."]}, "run_times": {"this_property": ["r²SCAN+rVV10 single point with electric field gradients, 2 runs (12 atoms, 800 eV cutoff): 49 s (264 k-points) and 87 s (576 k-points) on 16 vCPUs (AMD EPYC).", "r²SCAN+rVV10 single point (12 atoms, 264 k-points): 22 s on 16 vCPUs (AMD EPYC).", "Together these used 42 vCPU-minutes."]}}